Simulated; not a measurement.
{"material": "Al0.75Sc0.25N with Hf on 4.17% of the cation sites and C on 4.17% of the anion sites, stress-free", "series": ["Wurtzites with 2 Hf on cation sites and 2 C on anion sites, in a cell of 48 formula units, stress-free: the host changes", "Al0.75Sc0.25N with 2 X on cation sites and 2 C on anion sites, in a cell of 48 formula units, stress-free: the element X changes", "Al0.75Sc0.25N with n Hf on cation sites and n C on anion sites, in a cell of 48 formula units, stress-free: the number n changes"], "method": "Plane-wave PAW DFT in our DFT code, with static nuclei, in a neutral periodic cell of 48 formula units, Al34Sc12Hf2C2N46. Structures were searched with the learned potential PET-MAD, which also proposed the steps, and relaxed on r²SCAN+rVV10's forces at the k-point (¼, ¼, ¼). Values in r²SCAN, PBEsol and LDA are each relaxed again in that functional, on its own lattice, and HSE06's are single points on the r²SCAN+rVV10 structures. Energies, gaps and charges are taken on four k-points that include Γ, after a search for lower electronic states, which also tries spin in the main method, and in the others if the gap is narrow. A gap is between the last filled and the first empty level there, a defect's included. The smooth cutoff is centred at 570 eV, or 510 eV in HSE06. The cell's size and c/a are free, and it keeps its hexagonal shape. The cations are in one fixed quasi-random arrangement. Coordinations are Hoppe's effective ones, with their weighted bond lengths. The dopants' and vacancies' sites aren't searched again in the reversed state, so it can differ in energy. Uniform reversal is a climbing elastic band on which the columns of atoms along c are held in step. The atoms are otherwise free. A barrier is its top over the starting state. That top wasn't tested for a second unstable direction, so a lower way may lie beside it. The polarisation is half the charge that a reversal moves along c, by Berry phases. Those phases, and the images' and the reversed state's energies, are at (¼, ¼, ¼). The steepest slope is the field along c at which the band's own path would run downhill throughout. Nothing is relaxed in a field, so it only estimates the intrinsic coercive field. Real films switch by nuclei and moving walls, at lower fields. The free path holds no atoms, and its barrier depends on the cell's size. It was searched with PET-MAD, on which its way between the saddles rests. The other methods have only the saddle that is highest in the main one.", "known_errors": ["The checks against measurements give mean differences, for r²SCAN+rVV10 unless another method is named. Our marks were set beforehand. A value's is in brackets, and changes between compositions or stresses have to be within 50% of their size, with 80% going the right way.", "The polarisation, against the remanent one of AlScN, AlBN, AlYN, AlGdN, GaScN and ZnMgO films: 7% off on 15 values (mark 10%); the changes are 37% off; 6 of 6 go the right way. This met our marks.", "The steepest slope of a uniform reversal's energy against its polarisation, in stress-free cells, against alloy films' coercive fields: 4.0 times as large on 9 values (mark 50%). This missed our marks. In clamped AlScN it's 6 times. Films switch by nuclei and moving walls.", "That slope's relative changes, against those of coercive fields: the changes are 39% off; 12 of 14 go the right way. This met our marks.", "Barriers have no measured values. Other dopants weren't checked, nor the effects of vacancies.", "VASP's r²SCAN+rVV10 differs by 1% on 6 barriers (of 228 meV per formula unit on average).", "In undoped crystals, on 24 barriers (of 409 meV per formula unit on average), the differences from the RPA are 3% for r²SCAN+rVV10, 4% for r²SCAN, 8% for PBEsol, 4% for LDA and 2% for HSE06.", "The free path is searched twice, the second time harder, and the lower sound one is kept. ", "Our DFT code warns that the Berry phases' mesh is coarse, but 2×2×4 k-points changed 7 polarisations by 0.2% at most.", "Another quasi-random arrangement of the dopants changed 12 uniform barriers by 4% on average, and 19 meV per formula unit at most."], "starting_state": {"r²SCAN+rVV10": {"a_A": 3.256, "c_A": 4.98, "c_over_a": 1.529, "mean_u": 0.3958, "least_and_most_buckling_of_a_column_A": [0.3, 0.62], "volume_per_cation_site_A3": 22.85, "by_element": {"Al": {"coordination": 4.0, "bond_A": 1.909, "bader_charge_e": 2.49}, "Sc": {"coordination": 4.0, "bond_A": 2.082, "bader_charge_e": 1.89}, "Hf": {"coordination": 4.0, "bond_A": 2.062, "bader_charge_e": 2.23}, "N": {"coordination": 3.8, "bond_A": 1.94, "bader_charge_e": -2.31}, "C": {"coordination": 3.9, "bond_A": 1.995, "bader_charge_e": -2.75}}}, "gap_eV": {"r²SCAN+rVV10": 3.08, "HSE06": 3.87}}, "uniform_reversal": {"by the layered hexagonal structure": {"motion": "Each buckled layer flattens, and buckles the other way.", "barrier_meV_per_formula_unit": {"r²SCAN+rVV10": 105.8, "r²SCAN": 115.1, "PBEsol": 72.9, "LDA": 67.9, "HSE06": 102.8}, "polarisation_uC_per_cm2": {"r²SCAN+rVV10": 110.2, "r²SCAN": 110.8, "PBEsol": 108.2, "LDA": 108.9}, "steepest_slope_as_a_field_there_and_back_MV_per_cm": {"r²SCAN+rVV10": [14.4, 15.1], "r²SCAN": [15.5, 16.1], "PBEsol": [10.6, 11.4], "LDA": [10.2, 11.0]}, "reversed_state's_energy_meV_per_formula_unit": {"r²SCAN+rVV10": 1.7, "r²SCAN": 1.8, "PBEsol": 1.0, "LDA": 1.5}, "r²SCAN+rVV10": {"anions'_mean_travel_against_the_cations_A": 1.034, "effective_charge_of_an_anion_over_that_travel_e": -3.04, "images": {"charge_switched_uC_per_cm2": [0.0, 7.5, 17.2, 30.0, 48.4, 73.8, 108.2, 136.3, 165.9, 187.6, 202.7, 213.1, 220.4], "energy_meV_per_formula_unit": [0.0, 6.9, 25.3, 51.0, 79.4, 97.8, 101.9, 105.0, 92.0, 60.6, 29.1, 8.7, 1.7], "largest_force_left_eV_per_A": 0.04}}, "top": {"r²SCAN+rVV10": {"a_A": 3.397, "c_A": 4.366, "c_over_a": 1.285, "mean_u": 0.5222, "least_and_most_buckling_of_a_column_A": [-0.12, -0.04], "volume_per_cation_site_A3": 21.81, "by_element": {"Al": {"coordination": 4.3, "bond_A": 1.958, "bader_charge_e": 2.51}, "Sc": {"coordination": 4.8, "bond_A": 2.109, "bader_charge_e": 1.88}, "Hf": {"coordination": 4.8, "bond_A": 2.1, "bader_charge_e": 2.32}, "N": {"coordination": 4.3, "bond_A": 1.992, "bader_charge_e": -2.32}, "C": {"coordination": 4.8, "bond_A": 2.032, "bader_charge_e": -2.85}}}, "gap_eV": {"r²SCAN+rVV10": 1.78, "HSE06": 2.61}}}}, "lowest_free_path_found": {"search": "PET-MAD relaxed 10 paths, towards 1 reversed state. The one that was kept, by its r²SCAN+rVV10 top, began as the route by the layered hexagonal structure, taken by single columns. It has 19 high summits in PET-MAD, of which r²SCAN+rVV10 refined 2.", "barrier_meV_per_formula_unit": {"r²SCAN+rVV10": 62.3, "r²SCAN": 60.7, "PBEsol": 57.7, "LDA": 59.0, "HSE06": 58.4}, "r²SCAN+rVV10": {"barrier_eV_per_cell": 2.99, "barrier_over_the_lowest_uniform_one": 0.59, "columns_at_the_top": {"under a fifth of the way": 9, "on their way": 1, "over four fifths of the way": 14}}, "top": {"r²SCAN+rVV10": {"a_A": 3.281, "c_A": 4.944, "c_over_a": 1.507, "mean_u": 0.5182, "least_and_most_buckling_of_a_column_A": [-0.6, 0.57], "volume_per_cation_site_A3": 23.04, "by_element": {"Al": {"coordination": 3.9, "bond_A": 1.905, "bader_charge_e": 2.49}, "Sc": {"coordination": 4.0, "bond_A": 2.085, "bader_charge_e": 1.89}, "Hf": {"coordination": 4.2, "bond_A": 2.085, "bader_charge_e": 2.32}, "N": {"coordination": 3.8, "bond_A": 1.937, "bader_charge_e": -2.31}, "C": {"coordination": 4.2, "bond_A": 2.016, "bader_charge_e": -2.88}}}, "gap_eV": {"r²SCAN+rVV10": 2.92, "HSE06": 3.73}}}, "changes": {"from": "AlN with Sc on 25% of the cation sites, stress-free", "the barrier to uniform reversal by the layered hexagonal structure, in meV per formula unit": {"r²SCAN+rVV10": -11.6, "r²SCAN": -11.7, "PBEsol": -12.5, "LDA": -11.9, "HSE06": -12.5, "methods_agree_on_the_sign": "yes"}, "the barrier on the lowest free path found, in meV per formula unit": {"r²SCAN+rVV10": -12.9, "r²SCAN": -12.5, "PBEsol": -13.7, "LDA": -14.4, "HSE06": -13.9, "methods_agree_on_the_sign": "yes"}, "the polarisation that reverses by the layered hexagonal structure, in μC/cm²": {"r²SCAN+rVV10": -6.7, "r²SCAN": -6.5, "PBEsol": -7.4, "LDA": -7.7, "methods_agree_on_the_sign": "yes"}}, "r²SCAN+rVV10_structure_at_the_top_by_the_layered_hexagonal_structure": {"cell_A": [[10.19, 0.0, 0.0], [0.0, 11.767, 0.0], [0.0, 0.0, 8.732]], "fractional_positions": {"Al": "0.9974 0.0030 0.9660; 0.1559 0.2510 0.9708; 0.9989 0.1617 0.2204; 0.1661 0.4085 0.2108; 0.9968 0.0002 0.4686; 0.1580 0.2492 0.4641; 0.9977 0.1622 0.7146; 0.1581 0.4138 0.7237; 0.9993 0.4978 0.9731; 0.1624 0.9257 0.2214; 0.9992 0.4948 0.4638; 0.1651 0.7559 0.4702; 0.9985 0.6681 0.7100; 0.1610 0.9205 0.7123; 0.3298 0.1730 0.2164; 0.4987 0.4154 0.2185; 0.5050 0.2498 0.4630; 0.3306 0.4966 0.9662; 0.5053 0.7480 0.9601; 0.5020 0.9200 0.2200; 0.5045 0.7546 0.4741; 0.5051 0.9173 0.7148; 0.8364 0.2426 0.9679; 0.6705 0.1604 0.2274; 0.6710 0.9967 0.4658; 0.8344 0.2410 0.4683; 0.6703 0.1580 0.7092; 0.6672 0.5066 0.9727; 0.8346 0.7503 0.9578; 0.8381 0.9215 0.2214; 0.6677 0.5021 0.4635; 0.8337 0.7549 0.4778; 0.6721 0.6748 0.7128; 0.8374 0.9180 0.7135", "Sc": "0.1608 0.7553 0.9656; 0.3314 0.0009 0.9710; 0.5099 0.2523 0.9783; 0.3350 0.0022 0.4682; 0.3289 0.1747 0.7206; 0.5050 0.4179 0.7203; 0.3376 0.6672 0.2191; 0.3251 0.4922 0.4694; 0.3336 0.6696 0.7179; 0.6737 0.9935 0.9710; 0.8301 0.4060 0.2187; 0.6659 0.6736 0.2231", "Hf": "0.9993 0.6688 0.2334; 0.8357 0.4146 0.7258", "N": "0.9990 0.0019 0.2335; 0.1605 0.2469 0.2267; 0.0011 0.1623 0.4796; 0.1498 0.4063 0.4824; 0.9994 0.0010 0.7265; 0.1469 0.2542 0.7342; 0.9971 0.1638 0.9809; 0.1641 0.4159 0.9785; 0.0106 0.4921 0.2272; 0.1675 0.7649 0.2304; 0.1559 0.9172 0.4766; 0.0069 0.5054 0.7335; 0.1563 0.7600 0.7259; 0.9886 0.6606 0.9766; 0.1541 0.9271 0.9834; 0.3345 0.0058 0.2278; 0.5033 0.2480 0.2334; 0.3307 0.1829 0.4737; 0.5108 0.4120 0.4759; 0.3329 0.9928 0.7254; 0.5164 0.2430 0.7274; 0.3226 0.1787 0.9841; 0.5015 0.4299 0.9838; 0.3295 0.4848 0.2257; 0.4995 0.7638 0.2360; 0.3345 0.6766 0.4781; 0.5121 0.9151 0.4804; 0.3203 0.4911 0.7321; 0.5128 0.7569 0.7249; 0.3435 0.6618 0.9756; 0.5000 0.9051 0.9808; 0.6689 0.9971 0.2352; 0.8349 0.2315 0.2417; 0.6657 0.1612 0.4744; 0.8322 0.4121 0.4783; 0.6706 0.9969 0.7228; 0.8325 0.2339 0.7200; 0.6810 0.1644 0.9879; 0.6549 0.4988 0.2359; 0.8347 0.7650 0.2332; 0.6687 0.6697 0.4837; 0.8349 0.9190 0.4814; 0.6716 0.5161 0.7254; 0.8348 0.7550 0.7267; 0.6698 0.6707 0.9732; 0.8489 0.9096 0.9792", "C": "0.9999 0.6638 0.4806; 0.8300 0.4107 0.9757"}}, "run_times": ["one route's r²SCAN+rVV10 relaxations and elastic bands in our DFT code, with starts and steps from PET-MAD (96 atoms): 857 s on 8 vCPUs (AMD EPYC 9755).", "a search for paths with PET-MAD, and its r²SCAN+rVV10 saddles in our DFT code, 2 runs (96 atoms): 2,063 to 4,994 s each on 16 vCPUs (Intel Xeon 6975P-C).", "r²SCAN+rVV10 single points in our DFT code, with a search for lower electronic states and Bader charges (96 atoms): 764 s on 8 vCPUs (AMD EPYC 9755).", "the phases, bands and saddle relaxed again in r²SCAN, in our DFT code, with steps from PET-MAD (96 atoms): 540 s on 8 vCPUs (AMD EPYC 9755).", "r²SCAN single points in our DFT code, with a search for lower electronic states (96 atoms): 309 s on 8 vCPUs (AMD EPYC 9755).", "the phases, bands and saddle relaxed again in PBEsol, in our DFT code, with steps from PET-MAD (96 atoms): 454 s on 8 vCPUs (AMD EPYC 9755).", "PBEsol single points in our DFT code, with a search for lower electronic states (96 atoms): 96 s on 8 vCPUs (AMD EPYC 9755).", "the phases, bands and saddle relaxed again in LDA, in our DFT code, with steps from PET-MAD (96 atoms): 531 s on 8 vCPUs (AMD EPYC 9755).", "LDA single points in our DFT code, with a search for lower electronic states (96 atoms): 65 s on 8 vCPUs (AMD EPYC 9755).", "HSE06 single points in our DFT code, with a search for lower electronic states (96 atoms): 39 s on one H100.", "r²SCAN+rVV10 single points in our DFT code, with a search for lower electronic states and Berry phases (96 atoms): 502 s on 8 vCPUs (AMD EPYC 9755).", "r²SCAN single points in our DFT code, with a search for lower electronic states and Berry phases (96 atoms): 456 s on 8 vCPUs (AMD EPYC 9755).", "PBEsol single points in our DFT code, with a search for lower electronic states and Berry phases (96 atoms): 122 s on 8 vCPUs (AMD EPYC 9755).", "LDA single points in our DFT code, with a search for lower electronic states and Berry phases (96 atoms): 108 s on 8 vCPUs (AMD EPYC 9755)."]}